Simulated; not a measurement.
{"material": "amorphous Sb₅₂Se₂₁Te₁₄S₁₃", "family": "selector and phase-change alloys", "design": {"base": "Sb", "second": "Te", "second_percent": 14, "third": "Se", "third_percent": 21, "fourth": "S", "fourth_percent": 13}, "nominal_atomic_percent": {"S": 13.0, "Sb": 52.0, "Se": 21.0, "Te": 14.0}, "method": "One cell of this glass, which learned potentials quenched from the melt and DFT then relaxed. One cell's values scatter about the glass's. The melts were cooled under a load, which was chosen to bring six trial glasses near their measured densities. So fast a quench leaves more disorder than a real glass has, and the composition may really crystallise or unmix. VASP then calculated the cells in r²SCAN+rVV10 at one k-point, without spin. A learned potential proposes how the ions follow a strain or a field, and directions in which it slides are pinned. That can leave one cell's modulus a fifth too high. The moduli are Voigt's averages, an upper bound. Neighbours are counted within 0.4 Å of the sum of their covalent radii but not across four-membered rings, and their means are over the atoms. The mean bond length averages each kind of bond's median. The formation energy is from the elements' crystals and molecules, with no correction. The electrons' responses are plain r²SCAN's. The spectrum is of independent electrons on a finer mesh, with the empty bands raised by HSE06's shift. Tauc's line is fitted where α is 100,000 to 400,000 per cm. The index is at 1550 nm, from that spectrum alone. The index leaves out the defects' absorption, below the Tauc gap or under 0.25 eV in r²SCAN. A nearly gapless cell's index can be a fifth from the others'.", "check_against_measurements": {"summary": "Against measurements on chalcogenide films and glasses, this method's mean error, and its root-mean-square error in a change, were: density 3% low and 4% (32 cases, and 1 with no value); Young's modulus 14% low and 20% (32 cases); index 7% high and 11% (18 cases); dielectric constant κ 4% high and 24% (8 cases, and 2 with no value); Tauc gap 22% low and 29% (27 cases). Over amorphous materials of all sorts, they were 1% high and 2% for 50 bond lengths, and 1% high and 13% for 53 coordination numbers. Between like materials the Tauc gap did no better than predicting no change. There were too few cases to judge dielectric constant κ. No formation energy or thermal conductivity was compared.", "properties": {"density": {"bar": "met", "least_change_taken_as_resolved": "10%"}, "Young's modulus": {"bar": "missed, with an error in a change of 20%, against a bar of 13% and 44% for predicting no change", "least_change_taken_as_resolved": "22%"}, "refractive index": {"bar": "missed, with an error in a change of 11%, against a bar of 3.5% and 22% for predicting no change", "least_change_taken_as_resolved": "13%"}, "mean bond length": {"bar": "missed, with an error in a change of 2.7% among films, against a bar of 2% and 22% for predicting no change", "least_change_taken_as_resolved": "4%"}, "mean coordination number": {"bar": "missed, with an error in a change of 13% (15% among films), against a bar of 10% and 69% for predicting no change", "least_change_taken_as_resolved": "17%"}}, "failed": {"Tauc gap, between like materials": "an error in a change of 29%, against a bar of 9% and 24% for predicting no change"}}, "atoms_in_the_cell": {"S": 13, "Sb": 52, "Se": 21, "Te": 14}, "density_g_per_cm3": 5.409, "youngs_modulus_gpa": 20.591, "mean_coordination": 2.64, "mean_bond_length_angstrom": 2.728, "formation_energy_ev_per_atom": -0.082, "bulk_modulus_gpa": 17.633, "shear_modulus_gpa": 7.887, "failures": [], "structure_from_the_learned_potential": {"cubic_cell_side_angstrom": 14.399, "positions_angstrom": {"S": [[11.181, 7.303, 7.821], [8.439, 0.677, 3.375], [6.007, 9.494, 1.219], [4.287, 10.773, 11.602], [10.462, 8.345, 4.617], [3.375, 3.184, 11.608], [11.644, 10.813, 1.12], [5.547, 0.71, 5.2], [8.361, 11.913, 1.181], [4.438, 12.771, 0.343], [12.853, 13.226, 6.44], [3.88, 8.235, 4.418], [14.296, 6.658, 5.18]], "Sb": [[14.059, 0.145, 12.056], [4.093, 10.852, 1.98], [4.137, 4.077, 5.125], [10.384, 7.776, 13.314], [4.552, 8.477, 12.516], [7.51, 13.608, 5.531], [3.672, 10.11, 6.35], [9.654, 10.893, 7.923], [1.388, 0.07, 1.252], [0.994, 11.05, 6.649], [6.337, 2.862, 6.61], [9.97, 8.994, 10.114], [12.006, 11.278, 12.601], [9.938, 4.339, 2.249], [2.182, 1.621, 3.692], [10.552, 12.941, 1.858], [8.654, 4.09, 14.112], [2.539, 3.919, 14.122], [7.683, 10.226, 2.914], [5.956, 12.225, 12.734], [11.775, 9.322, 6.546], [6.257, 2.466, 13.545], [0.99, 9.943, 10.707], [6.058, 9.741, 9.052], [5.142, 4.349, 10.081], [5.367, 6.694, 5.648], [9.264, 10.346, 12.53], [12.466, 5.283, 14.352], [11.022, 3.416, 12.523], [11.168, 0.126, 5.192], [6.737, 0.37, 9.683], [12.973, 6.068, 9.553], [7.751, 6.791, 13.837], [13.542, 3.642, 2.103], [14.023, 11.202, 1.696], [0.788, 8.067, 3.362], [4.272, 6.784, 1.614], [8.019, 3.097, 4.003], [0.185, 0.479, 6.899], [2.528, 7.5, 10.721], [0.628, 5.82, 12.988], [10.531, 14.172, 10.277], [12.398, 5.87, 3.708], [3.783, 14.016, 6.99], [3.979, 7.947, 8.245], [13.493, 4.435, 7.229], [1.586, 2.698, 9.915], [10.368, 5.447, 10.589], [9.301, 3.631, 8.536], [5.655, 3.938, 2.666], [6.472, 14.048, 1.806], [9.119, 6.861, 6.066]], "Se": [[13.846, 10.207, 4.155], [9.331, 0.426, 7.041], [8.379, 12.808, 10.635], [5.738, 11.779, 3.885], [7.198, 5.137, 8.021], [7.391, 6.376, 3.917], [7.277, 3.283, 11.167], [7.753, 0.385, 13.985], [13.148, 7.529, 1.781], [4.631, 5.503, 13.713], [4.598, 2.202, 8.649], [10.417, 12.137, 4.349], [14.083, 4.023, 11.281], [14.259, 2.092, 4.901], [13.649, 13.628, 2.522], [4.635, 1.694, 1.664], [0.212, 1.779, 14.078], [2.698, 11.972, 8.497], [4.875, 14.235, 11.442], [6.033, 12.894, 7.869], [11.359, 2.192, 2.102]], "Te": [[13.406, 8.724, 12.316], [2.516, 8.633, 0.176], [0.841, 12.354, 13.166], [10.594, 4.164, 6.027], [2.39, 13.25, 4.553], [7.527, 9.482, 6.574], [9.361, 7.745, 1.552], [2.096, 5.127, 2.427], [1.949, 4.68, 8.003], [12.291, 12.01, 9.757], [12.897, 2.026, 8.618], [7.458, 7.703, 10.33], [11.337, 14.323, 13.039], [0.063, 8.86, 8.241]]}}, "structure_relaxed_by_dft": {"cubic_cell_side_angstrom": 14.627, "positions_angstrom": {"S": [[11.303, 7.443, 8.013], [8.468, 0.679, 3.334], [6.156, 9.772, 1.127], [4.354, 10.907, 11.76], [10.535, 8.514, 4.84], [3.395, 3.116, 11.717], [11.841, 10.949, 1.287], [5.588, 0.747, 5.294], [8.58, 12.221, 1.191], [4.429, 12.989, 0.193], [12.921, 13.445, 6.663], [3.925, 8.22, 4.53], [0.218, 6.654, 5.083]], "Sb": [[14.28, 0.233, 12.408], [4.181, 11.085, 1.82], [4.237, 4.143, 5.207], [10.497, 8.062, 13.628], [4.715, 8.609, 12.631], [7.524, 13.815, 5.605], [3.644, 10.196, 6.409], [9.706, 11.069, 8.165], [1.445, 14.526, 1.338], [0.943, 11.192, 6.739], [6.363, 2.809, 6.737], [10.005, 9.19, 10.373], [12.251, 11.452, 12.823], [10.104, 4.348, 2.487], [2.236, 1.45, 3.814], [10.785, 13.095, 1.966], [8.98, 4.238, 14.441], [2.569, 3.905, 14.214], [7.744, 10.548, 2.88], [5.968, 12.411, 12.893], [11.832, 9.507, 6.753], [6.55, 2.692, 13.864], [1.068, 10.034, 10.893], [6.11, 9.94, 9.172], [5.335, 4.294, 10.263], [5.482, 6.737, 5.753], [9.421, 10.605, 12.778], [12.698, 5.393, 14.487], [11.203, 3.541, 12.649], [11.255, 0.06, 5.318], [6.847, 0.334, 9.814], [13.072, 6.264, 9.535], [7.936, 6.911, 14.22], [13.752, 3.825, 2.092], [14.229, 11.267, 1.834], [1.037, 8.198, 3.322], [4.403, 6.815, 1.444], [8.093, 3.024, 4.098], [0.066, 0.471, 7.029], [2.647, 7.606, 10.858], [0.597, 5.734, 13.038], [10.753, 14.49, 10.575], [12.808, 6.123, 3.754], [3.768, 14.2, 7.134], [4.046, 8.102, 8.37], [13.713, 4.572, 7.252], [1.668, 2.775, 9.954], [10.51, 5.579, 10.692], [9.51, 3.645, 8.722], [5.759, 3.974, 2.745], [6.615, 14.36, 1.726], [9.147, 7.003, 6.204]], "Se": [[14.105, 10.194, 4.257], [9.35, 0.467, 7.07], [8.535, 13.195, 10.881], [5.786, 12.037, 3.836], [7.312, 5.056, 8.272], [7.533, 6.49, 4.028], [7.4, 3.119, 11.388], [7.89, 0.492, 14.144], [13.586, 7.642, 1.753], [4.644, 5.553, 13.769], [4.592, 2.258, 8.748], [10.493, 12.317, 4.47], [14.302, 3.987, 11.333], [14.498, 1.97, 4.947], [13.984, 13.693, 2.694], [4.75, 1.735, 1.774], [0.248, 1.735, 14.543], [2.756, 12.099, 8.537], [4.946, 14.37, 11.477], [6.086, 13.106, 7.907], [11.621, 2.292, 2.243]], "Te": [[13.6, 8.874, 12.431], [2.711, 8.84, 0.143], [0.788, 12.577, 13.367], [10.666, 4.331, 6.184], [2.468, 13.359, 4.695], [7.598, 9.733, 6.706], [9.543, 7.944, 1.655], [2.223, 5.22, 2.3], [1.905, 4.842, 8.083], [12.377, 12.221, 10.026], [13.02, 2.183, 8.593], [7.472, 7.873, 10.491], [11.519, 14.571, 13.334], [14.548, 9.107, 8.451]]}}, "run_times": ["melt and quench on a learned NEP in LAMMPS, and an anneal on PET-MAD-S 1.6, 6 runs (100 atoms): 1,055 to 1,164 s each on 4 vCPUs (AMD EPYC).", "r²SCAN+rVV10 relaxation in VASP, 5 runs (100 atoms): 486 to 1,254 s each on 16 vCPUs (AMD EPYC, Intel Xeon).", "r²SCAN response to a field in VASP, with no result, 2 runs: 5,669 to 9,150 s each on 16 vCPUs (AMD EPYC, Intel Xeon).", "r²SCAN+rVV10 elastic constants in VASP, 5 runs (100 atoms): 1,135 to 1,455 s each on 16 vCPUs (AMD EPYC, Intel Xeon).", "HSE06 levels in VASP, 3 runs (100 atoms): 215 to 236 s each on 16 vCPUs (AMD EPYC, Intel Xeon).", "r²SCAN optical spectrum in VASP, 3 runs (100 atoms): 554 to 963 s each on 16 vCPUs (AMD EPYC, Intel Xeon).", "r²SCAN response to a field in VASP (100 atoms): 10,015 s on 16 vCPUs (AMD EPYC)."]}